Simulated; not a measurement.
{"material": "amorphous Al₆₁Si₂₅B₁₄ oxide", "nominal_atomic_percent": {"Al": 23.24, "B": 5.33, "O": 61.9, "Si": 9.52}, "how_its_cells_were_made": "The learned potential PET-MAD-S 1.6 cooled 6 melts of about 100 atoms (starting temperature 3600 to 4300 K) at 100 to 120 K/ps, with its pressure corrected to DFT's, to 45% of their starting temperature, and then to 300 K in a few ps. VASP, in r²SCAN+rVV10 without spin, then relaxed each glass's atoms and volume at 0 K. Springs kept the hot anions from pairing. So fast a quench leaves more disorder than a real glass has, and the composition may really crystallise or unmix.", "cell": "Number 6 of 6. One cell's values scatter about the glass's.", "atoms_in_the_cell": {"Al": 24, "B": 6, "O": 63, "Si": 9}, "structure": {"method": "A learned potential's quench, last relaxed in r²SCAN+rVV10 by our DFT code.", "cubic_cell_side_angstrom": 10.714, "positions_angstrom": {"Al": [[5.69, 1.07, 4.41], [3.32, 7.25, 6.23], [6.27, 1.21, 1.64], [4.26, 10.39, 6.92], [3.82, 0.44, 9.45], [4.2, 3.52, 1.44], [2.02, 4.31, 10.42], [7.78, 8.67, 6.61], [7.14, 3.47, 4.92], [9.03, 4.15, 0.04], [4.08, 3.63, 8.98], [5.12, 4.9, 6.81], [0.53, 8.03, 7.37], [7.51, 6.92, 1.03], [8.26, 5.68, 6.73], [3.11, 2.35, 6.06], [4.25, 6.65, 2.62], [8.98, 2.1, 3.02], [6.29, 1.01, 9.22], [10.09, 3.49, 5.77], [8.93, 2.95, 8.27], [7.19, 4.03, 1.91], [9.81, 8.04, 2.83], [3.21, 6.6, 8.73]], "B": [[1.12, 5.81, 5.4], [7.02, 7.39, 8.88], [8.04, 5.99, 3.71], [9.61, 7.23, 5.37], [5.21, 7.19, 0.03], [6.89, 4.83, 8.93]], "O": [[5.54, 2.96, 4.2], [6.89, 4.56, 6.34], [8.93, 7.35, 6.67], [7.78, 3.89, 9.33], [8.9, 3.17, 4.48], [8.8, 5.96, 4.86], [1.45, 4.87, 1.21], [7.18, 8.5, 8.24], [6.02, 10.08, 4.65], [10.35, 7.72, 8.8], [2.7, 7.04, 2.13], [4.77, 7.73, 3.82], [5.24, 10.5, 8.4], [2.24, 7.61, 7.64], [10.04, 5.41, 10.15], [1.58, 1.64, 6.55], [9.84, 2.71, 9.8], [4.77, 5.25, 5.14], [5.89, 2.99, 1.43], [8.33, 10.27, 6.47], [7.62, 1.57, 8.17], [3.01, 3.22, 4.56], [4.17, 8.85, 6.02], [7.58, 5.21, 0.71], [4.07, 7.24, 10.1], [0.68, 9.7, 6.82], [0.25, 6.86, 5.88], [7.35, 1.38, 3.03], [5.6, 4.62, 8.71], [4.29, 1.01, 5.76], [3.52, 0.03, 0.36], [0.11, 6.64, 2.68], [4.84, 0.62, 2.61], [0.4, 0.69, 8.78], [9.36, 4.36, 7.18], [2.38, 6.25, 5.18], [7.03, 1.75, 5.65], [0.96, 7.26, 0.24], [2.52, 5.01, 8.88], [1.74, 2.65, 9.9], [7.23, 4.86, 3.5], [2.04, 0.02, 2.54], [6.61, 7.8, 5.66], [10.43, 1.22, 3.17], [2.82, 10.7, 8.03], [6.5, 7.37, 10.17], [3.83, 4.19, 10.66], [8.75, 3.22, 1.61], [10.39, 9.5, 2.15], [4.0, 3.47, 7.17], [0.66, 4.55, 5.32], [9.0, 7.62, 0.45], [4.27, 4.8, 2.71], [0.34, 0.89, 0.68], [6.7, 0.62, 0.11], [3.1, 2.28, 1.77], [9.51, 1.99, 6.75], [8.08, 7.0, 2.78], [7.42, 6.09, 8.43], [4.39, 6.42, 7.38], [9.53, 8.3, 4.54], [5.52, 6.95, 1.36], [4.72, 1.99, 9.35]], "Si": [[0.44, 1.71, 10.03], [3.33, 0.7, 1.83], [5.47, 8.62, 4.9], [8.12, 1.09, 6.65], [4.28, 4.07, 4.2], [1.25, 0.33, 7.46], [1.31, 6.44, 1.63], [0.44, 0.18, 2.17], [10.23, 7.03, 10.23]]}}, "density": {"method": "The volume that VASP's r²SCAN+rVV10 gave after the learned potential's quench.", "known_error": "It was 4% from the measured density (root mean square) in 45 oxide glasses and dense films.", "g_per_cm3": 2.66}, "thermal_conductivity": {"method": "Calculated by the harmonic theory of Allen and Feldman, in r²SCAN+rVV10 without spin, by our plane-wave PAW DFT code. That relaxed the cell's atoms again at its volume, to 0.003 eV/Å, and found its force constants by perturbation theory, at 500 eV and Γ. They were interpolated to 4×4×4 wavevectors, with the long-ranged forces of the Born charges. A mode's diffusivity sums its couplings to the others by the heat flux, and we gave that sum's delta function a Gaussian's standard deviation of 1.6 meV, which is four spacings of the lower half of the modes. The modes have Bose–Einstein statistics, and the structure is frozen at every temperature. Anharmonicity, the long free paths of sound waves, any electrons' heat and a film's interfaces are left out.", "known_error": "It usually reads low, and it failed its check on films. For about 55 bulk oxide glasses at room temperature, it gave a median 0.8 of the measured value, and 0.65 to 1.1 for eight in ten. About a quarter of those were measured as diffusivities, which we multiplied by our own heat capacities. For 19 oxide and nitride films the median was 0.8 too, but that range was 0.5 to 1.6, and it predicted the changes between one laboratory's films no better than assuming none. In–Zn and In–Ga–Zn oxides read 0.45 to 0.75, and no oxide of Hf or Zr could be checked. Other temperatures are nearly unchecked, and the cold values can be much lower still, as Si₃N₄'s was at 100 K.", "cautions": ["Some of these results are doubtful; see the notes after them."], "at_300_k_w_per_m_k": 1.02, "along_x_y_and_z_at_300_k_w_per_m_k": [1.02, 0.895, 1.13], "by_temperature_w_per_m_k": {"100 K": 0.456, "150 K": 0.666, "200 K": 0.82, "250 K": 0.932, "300 K": 1.02, "400 K": 1.13, "500 K": 1.19, "600 K": 1.23}, "notes_on_the_results": {"cautions": ["In this cell, some interpolated modes away from Γ are imaginary, and are left out."]}}, "dielectric_response": {"method": "Perturbation theory in r²SCAN+rVV10 by our DFT code, on a shifted 2×2×2 mesh, with the ions' part from the harmonic modes at Γ. One soft mode can dominate that part in a cell.", "known_error": "These weren't themselves checked against measurements. In 356 oxide cells both constants were a median 2% above those of a method in VASP, whose static constant erred by about 25% against measured oxides. That one was 1.6 to 1.8 times too high for five of nine films with much La or Zr, and only 0.4 to 0.6 of the four highest measured constants, those of Nb₂O₅, SrTa₂O₆, LaLuO₃ and a bismuth borate.", "electronic_dielectric_constant": 2.5, "static_dielectric_constant": 6.38, "mean_born_charges_e": {"Al": 2.72, "B": 2.23, "O": -1.69, "Si": 3.12}}, "run_times": ["r²SCAN+rVV10 relaxation, perturbation theory with a field and Allen–Feldman sums in our DFT code (102 atoms): 392 s on 16 vCPUs (AMD EPYC)."]}